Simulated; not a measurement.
{"formula": "Mn4GeS8", "space_group": "F222", "property": "band gap", "method": {"name": "HSE06, without phonons or spin–orbit coupling", "program": "dft", "known_error": "In our tests on 44 magnetic insulators of 3d metals, HSE06 missed the measured gap, mostly an edge of absorption, by 0.7 eV on average, and was usually too wide."}, "notes": ["HSE06's band edges were sought on its k-mesh, at points where the ground state's bands lie at or near their edges, and where its own levels pointed to a narrower gap. So a place that symmetry doesn't fix is usually taken from those bands, and is only rough.", "HSE06 can hold up moments and open a false gap in a compound that is really a metal, as many with one d electron or a mixed valence are.", "Coordinates of k are in the reciprocal axes of the conventional cell.", "The remaining notes are on the crystal's structure and ground state.", "r²SCAN can choose the wrong magnetic order, or give one to a crystal that really has none."], "caution": "The crystal's structure or ground state is in some doubt; see the notes after the results.", "structure": {"cell": {"a": 9.42, "b": 9.617, "c": 11.587}, "sites": [["Mn", "16k", 0.1182, 0.1212, 0.4093], ["Ge", "4a", 0, 0, 0], ["S", "16k", 0.1193, 0.1158, 0.6203], ["S", "16k", 0.1301, 0.1302, 0.1239]], "relaxed_in": "r²SCAN", "starting_structure": "a calculated one, made by putting other elements into a structure from the Materials Project or the Crystallography Open Database and relaxing it with the learned potential PET-OMat"}, "values": {"band_gap_eV": 1.02, "gap_type": "indirect", "valence_top_at": "near k = (0, 0.5, 0.17)", "conduction_bottom_at": "near k = (0, 0.99, 0.53)", "least_direct_gap_eV": 1.11, "least_direct_gap_at": "near k = (0, 0.93, 0.48)"}, "ground_state": {"method": "r²SCAN", "program": "dft", "energy_above_hull_meV_per_atom": 67, "band_gap_eV": 0.26, "magnetic_order": "antiferromagnetic"}, "notes_on_the_results": {"notes": ["The remaining notes are on the crystal's structure and ground state.", "The crystal's relaxation began in space group F-43m with 13 atoms in the primitive cell, and didn't keep that symmetry.", "Against the structure on which the magnetic orders were first compared, the lowest one's relaxation strains the crystal by up to 15.0% and shifts atoms by up to 0.25 Å.", "Calculated moments can open a gap as narrow as this crystal's in one that is really a metal, as r²SCAN's do in TaSe₂, though a real gap may also be wider."]}, "run_times": {"this_property": ["HSE06 single point with band energies (13 atoms, 3×3×3 k-mesh, bands at 6 k-points, spin-polarised): 37 s on 16 vCPUs (AMD EPYC)."]}}